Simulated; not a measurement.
{"formula": "BaZnOS", "space_group": "Cmcm", "property": "Seebeck coefficient against doping and temperature", "of": {"carriers": "electrons"}, "method": {"name": "Boltzmann equation at a constant relaxation time, on HSE06's bands with spin–orbit coupling, as our own script fitted them to its levels and r²SCAN's", "program": "The DFT code and BoltzTraP2 26.3.1"}, "notes": ["BoltzTraP2 interpolated the bands from 193 k-points that symmetry leaves distinct, and misses further points near the edges by about 1 meV.", "Each mass is that of one parabolic band with as many electrons and the same conductivity or Seebeck coefficient.", "The values without an axis are for grains of all orientations side by side.", "While one sign of carrier conducts, the coefficient depends on how the relaxation time changes with energy, and not on its length. The second set of values has scattering in proportion to the density of states, which in doped crystals missed measurements by more, nearly always falling short, and sometimes had the wrong sign.", "Doping only moves the Fermi level in the static crystal's bands, which is crude at 10²¹ per cm³. Phonon drag and polarons are left out, and whether the crystal can be so doped or so heated isn't calculated.", "The remaining notes are on the crystal's structure and ground state.", "The gap in r²SCAN is typically 20 to 30% too narrow, by our tests."], "caution": "Some of these results are doubtful; see the notes after them.", "values": {"net_doping_per_cm3": [1e+18, 1e+19, 1e+20, 1e+21], "seebeck_coefficient_microvolt_per_K": {"300 K": [-402, -212, -70, null], "600 K": [-496, -301, -130, null], "900 K": [-556, -359, -178, null]}, "seebeck_coefficient_with_scattering_by_density_of_states_microvolt_per_K": {"300 K": [-353, -168, -44, null], "600 K": [-443, -249, -85, null], "900 K": [-495, -299, -121, null]}, "seebeck_coefficient_by_axis_microvolt_per_K": {"a": {"300 K": [-403, -212, -71, null], "600 K": [-497, -302, -132, null], "900 K": [-558, -361, -181, null]}, "b": {"300 K": [-403, -212, -71, null], "600 K": [-497, -302, -132, null], "900 K": [-556, -359, -176, null]}, "c": {"300 K": [-399, -208, -64, null], "600 K": [-488, -292, -121, null], "900 K": [-546, -349, -170, null]}}, "conductivity_over_relaxation_time_1e18_per_ohm_m_s": {"300 K": [0.066, 0.66, 6.3, null], "600 K": [0.064, 0.64, 6.3, null], "900 K": [0.063, 0.63, 6.2, null]}, "conductivity_over_relaxation_time_by_axis_1e18_per_ohm_m_s": {"a": {"300 K": [0.12, 1.2, 11, null], "600 K": [0.11, 1.1, 11, null], "900 K": [0.11, 1.1, 11, null]}, "b": {"300 K": [0.052, 0.52, 5.0, null], "600 K": [0.051, 0.51, 5.0, null], "900 K": [0.05, 0.5, 4.9, null]}, "c": {"300 K": [0.03, 0.29, 2.6, null], "600 K": [0.028, 0.28, 2.5, null], "900 K": [0.026, 0.26, 2.4, null]}}, "fermi_level_above_the_conduction_band_bottom_eV": {"300 K": [-0.06, 0.01, 0.15, null], "600 K": [-0.17, -0.04, 0.13, null], "900 K": [-0.3, -0.12, 0.11, null]}, "conductivity_mass_in_electron_masses": {"300 K": [0.43, 0.43, 0.45, null], "600 K": [0.44, 0.44, 0.45, null], "900 K": [0.45, 0.45, 0.46, null]}, "seebeck_mass_in_electron_masses": {"300 K": [0.49, 0.49, 0.52, null], "600 K": [0.51, 0.51, 0.54, null], "900 K": [0.54, 0.54, 0.57, null]}, "highest_power_factor_over_relaxation_time_1e10_W_per_m_K2_s": {"300 K": 3.4, "600 K": 12, "900 K": 23}, "doping_at_that_power_factor_per_cm3": {"300 K": 3e+19, "600 K": 4e+20, "900 K": 4e+20}, "seebeck_coefficient_at_that_power_factor_microvolt_per_K": {"300 K": -129, "600 K": -72, "900 K": -101}, "with_a_coefficient_of_at_least_100_microvolt_per_K": {"highest_power_factor_over_relaxation_time_1e10_W_per_m_K2_s": {"600 K": 11}, "doping_at_that_power_factor_per_cm3": {"600 K": 2e+20}, "seebeck_coefficient_at_that_power_factor_microvolt_per_K": {"600 K": -100}}, "gap_of_these_bands_eV": 3.4}, "structure": {"cell": {"a": 3.954, "b": 12.904, "c": 6.124}, "sites": [["Ba", "4c", 0, 0.3926, 0.25], ["Zn", "4c", 0, 0.0971, 0.25], ["O", "4a", 0, 0, 0], ["S", "4c", 0, 0.6918, 0.25]], "relaxed_in": "r²SCAN", "starting_structure": "a measured one from the Crystallography Open Database"}, "ground_state": {"method": "r²SCAN", "program": "dft", "energy_above_hull_meV_per_atom": 0, "magnetic_order": "none"}, "notes_on_the_results": {"notes": ["The bands are r²SCAN's, corrected by a fit to HSE06's own levels at 48 k-points. Near the edges the fit misses a point that is left out of it by about 4 meV, on average.", "The bands have a gap of 3.40 eV, against a gap of 2.68 eV in r²SCAN with spin–orbit coupling.", "Within 0.3 eV of their bottom, the conduction bands have minima at the zone-boundary point k = (0, 1, 0) (one valley) and at Γ (one valley, 0.28 eV higher). Here k is in the reciprocal axes of the conventional cell. Valleys with a barrier of under 15 meV between them count as one.", "A null Seebeck coefficient at one doping is where the Fermi level would lie over 0.5 eV beyond the gap, which wasn't calculated.", "The highest power factor is sought among the dopings of 10¹⁷ to 10²¹ per cm³ that give the coefficient the carriers' own sign, and leave the Fermi level within 0.5 eV of the gap. At 600 K its coefficient is under 100 μV/K in size, so the carriers' own conduction of heat would leave a poor thermoelectric."], "on_the_method": {"known_error": "In our only tests with gaps over 1 eV in r²SCAN, on three oxides and TiCoSb, whose gaps reach 2.2 eV, it fell short of all 14 measured coefficients, typically by a third."}}, "run_times": {"this_property": ["r²SCAN+SOC single point with band energies, 3 runs (8 atoms, 60 k-points): from 14 s (bands at 56 k-points) to 20 s (bands at 66 k-points) on 16 vCPUs (AMD EPYC), summing to 49 s.", "r²SCAN+SOC single point with band energies, 2 runs (8 atoms, 60 k-points): 14 s (bands at 8 k-points) and 22 s (bands at 12 k-points) on 4 vCPUs (AMD EPYC).", "Gaussian-process model of a hybrid's correction to the bands, 3 runs: 1 to 2 s each on 4 vCPUs (AMD EPYC), summing to 4 s.", "HSE06+SOC single point with band energies, 2 runs (8 atoms, 45 k-points, light settings): 78 s (bands at 20 k-points) and 84 s (bands at 16 k-points) on 16 vCPUs (AMD EPYC).", "BoltzTraP2, band interpolation and Boltzmann transport (8 atoms, 7 bands, 193 irreducible k-points): 4 s on 4 vCPUs (AMD EPYC).", "BoltzTraP2, band interpolation and search for valleys (8 atoms, 7 bands, 193 irreducible k-points): 3 s on 4 vCPUs (AMD EPYC).", "Together these used 59 vCPU-minutes."]}}